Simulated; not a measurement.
{"material": "amorphous Al₅₂Hf₄₈ oxide", "family": "amorphous high-κ oxides", "design": {"base": "Hf", "second": "Al", "second_percent": 52, "third": null, "third_percent": 0, "fourth": null, "fourth_percent": 0, "nitrogen": 0}, "nominal_atomic_percent": {"Al": 18.98, "Hf": 17.52, "O": 63.5}, "method": "One cell of this glass, which learned potentials quenched from the melt and DFT then relaxed. One cell's values scatter about the glass's. Springs kept the hot anions from pairing. So fast a quench leaves more disorder than a real glass has, and the composition may really crystallise or unmix. VASP then calculated the cells in r²SCAN+rVV10 at one k-point, without spin. A learned potential proposes how the ions follow a strain or a field, and directions in which it slides are pinned. That can leave one cell's modulus a fifth too high. The moduli are Voigt's averages, an upper bound. Neighbours are counted within 1.32 times the cation's usual distance to its three nearest anions, and their means are over the cations. The mean bond length averages each kind of bond's median. The formation energy is from the elements' crystals and molecules, with no correction. The electrons' responses are plain r²SCAN's. The spectrum is of independent electrons on a finer mesh, with the empty bands raised by HSE06's shift. Tauc's line is fitted where α is 30,000 to 200,000 per cm, and no gap is given where it ends well below the cells' lowest transitions. The index is at 633 nm, from ε∞ in a finite field, with that spectrum's dispersion.", "check_against_measurements": {"summary": "Against measurements on dense films and bulk glasses of oxides and oxynitrides, this method's mean error, and its root-mean-square error in a change, were: density 1% low and 5% (45 cases); Young's modulus 18% low and 21% (29 cases); index 1% high and 3% (34 cases); dielectric constant κ 3% low and 37% (76 cases); Tauc gap 13% low and 23% (31 cases, and 1 with no value). Over amorphous materials of all sorts, they were 1% high and 2% for 50 bond lengths, and 1% high and 13% for 53 coordination numbers. No formation energy or thermal conductivity was compared.", "properties": {"density": {"bar": "met", "least_change_taken_as_resolved": "12%"}, "Young's modulus": {"bar": "missed, with an error in a change of 21% (23% among films), against a bar of 11% and 64% for predicting no change", "least_change_taken_as_resolved": "26%"}, "refractive index": {"bar": "missed, with an error in a change of 4.1% among films, against a bar of 3.5% and 19% for predicting no change", "least_change_taken_as_resolved": "7%"}, "dielectric constant κ": {"bar": "missed, with an error in a change of 37% (45% among films), against a bar of 15% and 90% for predicting no change", "least_change_taken_as_resolved": "57%"}, "Tauc gap": {"bar": "missed, with an error in a change of 23%, against a bar of 9% and 39% for predicting no change", "least_change_taken_as_resolved": "26%"}, "mean bond length": {"bar": "missed, with an error in a change of 2.7% among films, against a bar of 2% and 22% for predicting no change", "least_change_taken_as_resolved": "4%"}, "mean coordination number": {"bar": "missed, with an error in a change of 13% (15% among films), against a bar of 10% and 69% for predicting no change", "least_change_taken_as_resolved": "17%"}}}, "atoms_in_the_cell": {"Al": 18, "Hf": 17, "O": 61}, "density_g_per_cm3": 6.75, "youngs_modulus_gpa": 168.041, "mean_coordination": 5.6, "mean_bond_length_angstrom": 1.999, "formation_energy_ev_per_atom": -3.477, "static_dielectric_constant": 13.879, "refractive_index": 1.905, "tauc_gap_ev": 5.651, "bulk_modulus_gpa": 124.741, "shear_modulus_gpa": 65.873, "electronic_dielectric_constant": 3.546, "hse06_gap_between_levels_at_gamma_ev": 5.32, "failures": [], "structure_from_the_learned_potential": {"cubic_cell_side_angstrom": 10.369, "positions_angstrom": {"Al": [[9.09, 7.95, 8.901], [2.007, 7.374, 4.252], [3.611, 7.414, 10.035], [10.065, 8.797, 4.953], [0.983, 5.39, 10.08], [4.696, 7.422, 5.221], [3.796, 5.934, 2.617], [1.219, 2.622, 8.487], [8.246, 9.808, 0.334], [8.84, 6.549, 1.028], [8.831, 2.184, 0.669], [6.136, 9.911, 4.957], [7.35, 8.172, 3.028], [3.148, 9.505, 5.961], [0.341, 1.122, 2.094], [7.276, 5.069, 3.319], [9.861, 10.182, 7.792], [4.942, 3.544, 3.69]], "Hf": [[3.215, 0.009, 9.625], [8.651, 4.602, 8.724], [5.834, 5.379, 0.25], [2.377, 4.555, 5.393], [0.806, 4.414, 2.53], [7.712, 7.304, 6.038], [1.166, 6.894, 7.506], [3.861, 1.737, 6.607], [6.088, 9.213, 8.023], [5.961, 0.701, 1.871], [9.555, 4.834, 5.304], [0.543, 1.618, 5.617], [6.049, 2.293, 9.288], [3.255, 2.697, 1.107], [2.721, 9.256, 2.45], [8.175, 2.233, 3.875], [4.958, 5.086, 7.477]], "O": [[4.706, 0.383, 5.445], [6.667, 3.565, 4.219], [2.115, 6.59, 9.368], [7.892, 5.406, 0.091], [9.98, 1.142, 3.691], [9.927, 10.186, 6.022], [7.547, 6.593, 2.226], [0.141, 1.422, 7.817], [4.621, 8.846, 9.401], [4.129, 3.413, 5.297], [8.425, 9.777, 8.806], [5.495, 5.055, 2.702], [6.513, 4.346, 8.727], [7.589, 2.303, 1.906], [2.546, 8.881, 0.401], [2.014, 2.837, 6.851], [0.718, 5.119, 6.606], [4.539, 1.233, 0.176], [8.907, 8.117, 0.291], [0.032, 5.8, 1.227], [4.829, 6.254, 9.087], [9.76, 7.409, 6.174], [3.599, 6.16, 4.502], [6.918, 0.675, 0.025], [2.072, 0.882, 1.942], [9.035, 4.24, 3.25], [5.676, 0.84, 7.935], [9.915, 6.309, 8.962], [5.811, 6.255, 6.098], [4.438, 6.624, 1.063], [9.097, 2.851, 5.636], [3.092, 5.612, 7.028], [0.947, 5.824, 4.181], [0.943, 8.781, 3.709], [6.033, 8.189, 4.25], [4.572, 9.746, 2.207], [8.534, 8.49, 4.228], [0.982, 3.341, 4.417], [4.958, 3.629, 0.302], [3.019, 4.242, 2.936], [8.199, 2.709, 9.491], [7.466, 7.556, 8.14], [3.018, 0.081, 7.656], [2.504, 7.17, 2.499], [0.291, 3.971, 9.124], [9.569, 0.528, 0.841], [2.037, 4.327, 0.744], [4.656, 2.207, 2.59], [0.291, 8.69, 8.328], [7.997, 5.968, 4.607], [2.238, 0.641, 5.366], [4.613, 8.503, 6.68], [4.558, 3.088, 7.944], [7.127, 9.344, 6.291], [10.351, 2.786, 1.503], [1.918, 8.048, 6.081], [7.271, 9.403, 1.811], [6.855, 0.697, 3.863], [8.352, 5.228, 6.91], [3.46, 8.634, 4.366], [2.25, 1.903, 9.729]]}}, "structure_relaxed_by_dft": {"cubic_cell_side_angstrom": 10.342, "positions_angstrom": {"Al": [[9.072, 7.926, 8.868], [1.998, 7.349, 4.24], [3.606, 7.407, 10.008], [10.035, 8.768, 4.946], [0.981, 5.389, 10.059], [4.676, 7.397, 5.219], [3.785, 5.913, 2.602], [1.22, 2.624, 8.467], [8.226, 9.781, 0.328], [8.816, 6.534, 1.03], [8.832, 2.191, 0.655], [6.116, 9.875, 4.951], [7.323, 8.147, 3.02], [3.148, 9.485, 5.95], [0.348, 1.107, 2.085], [7.256, 5.039, 3.296], [9.831, 10.162, 7.766], [4.918, 3.527, 3.683]], "Hf": [[3.193, 0.017, 9.611], [8.625, 4.588, 8.692], [5.831, 5.381, 0.265], [2.366, 4.537, 5.388], [0.808, 4.411, 2.524], [7.674, 7.27, 6.024], [1.169, 6.862, 7.477], [3.863, 1.735, 6.595], [6.112, 9.218, 8.033], [5.941, 0.685, 1.852], [9.521, 4.825, 5.279], [0.539, 1.618, 5.602], [6.025, 2.3, 9.264], [3.257, 2.7, 1.111], [2.709, 9.218, 2.446], [8.151, 2.211, 3.859], [4.928, 5.07, 7.473]], "O": [[4.694, 0.391, 5.422], [6.646, 3.543, 4.2], [2.114, 6.579, 9.344], [7.892, 5.372, 0.099], [9.957, 1.134, 3.678], [9.894, 10.162, 6.003], [7.502, 6.573, 2.206], [0.145, 1.425, 7.794], [4.612, 8.839, 9.376], [4.136, 3.421, 5.308], [8.395, 9.744, 8.768], [5.478, 5.032, 2.682], [6.494, 4.354, 8.707], [7.574, 2.288, 1.88], [2.533, 8.844, 0.395], [2.012, 2.837, 6.837], [0.702, 5.082, 6.597], [4.533, 1.237, 0.177], [8.886, 8.095, 0.284], [0.031, 5.796, 1.231], [4.804, 6.241, 9.076], [9.733, 7.372, 6.156], [3.588, 6.138, 4.487], [6.883, 0.646, 10.333], [2.079, 0.865, 1.922], [9.006, 4.222, 3.228], [5.661, 0.869, 7.888], [9.893, 6.287, 8.932], [5.786, 6.226, 6.084], [4.439, 6.634, 1.071], [9.062, 2.833, 5.618], [3.071, 5.631, 7.008], [0.945, 5.811, 4.18], [0.936, 8.765, 3.697], [6.017, 8.158, 4.244], [4.565, 9.692, 2.191], [8.51, 8.459, 4.214], [0.971, 3.339, 4.403], [4.935, 3.641, 0.303], [3.026, 4.209, 2.942], [8.178, 2.695, 9.456], [7.442, 7.521, 8.14], [3.011, 0.076, 7.645], [2.479, 7.129, 2.484], [0.291, 3.961, 9.122], [9.55, 0.53, 0.827], [2.046, 4.348, 0.755], [4.646, 2.186, 2.59], [0.293, 8.671, 8.296], [7.961, 5.95, 4.578], [2.238, 0.647, 5.353], [4.616, 8.494, 6.663], [4.514, 3.093, 7.962], [7.111, 9.316, 6.283], [0.004, 2.776, 1.505], [1.904, 8.034, 6.052], [7.257, 9.371, 1.798], [6.84, 0.677, 3.849], [8.313, 5.223, 6.88], [3.457, 8.604, 4.352], [2.249, 1.915, 9.708]]}}, "run_times": ["melt and quench on the learned potential PET-MAD-S 1.6, 6 runs (96 to 104 atoms): 3,528 to 4,464 s each on 4 vCPUs (Intel Xeon).", "r²SCAN+rVV10 relaxation in VASP, 6 runs (96 to 104 atoms): 186 to 567 s each on 16 vCPUs (AMD EPYC, Intel Xeon).", "r²SCAN response to a field in VASP, 4 runs (96 to 104 atoms): 713 to 1,488 s each on 16 vCPUs (AMD EPYC, Intel Xeon).", "r²SCAN+rVV10 force constants in VASP, 4 runs (96 to 104 atoms): 436 to 509 s each on 16 vCPUs (Intel Xeon).", "r²SCAN+rVV10 elastic constants in VASP, 6 runs (96 to 104 atoms): 634 to 1,159 s each on 16 vCPUs (AMD EPYC, Intel Xeon).", "HSE06 levels in VASP, 4 runs (96 to 104 atoms): 112 to 188 s each on 16 vCPUs (AMD EPYC, Intel Xeon).", "r²SCAN optical spectrum in VASP, 4 runs (96 to 104 atoms): 431 to 825 s each on 16 vCPUs (AMD EPYC, Intel Xeon)."]}